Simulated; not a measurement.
{"formula": "SrZrF6", "space_group": "Fm-3m", "property": "relaxed structure and formation energy", "method": {"name": "r²SCAN", "program": "dft", "known_error": "On oxides and halides in our tests, it missed measured formation enthalpies by 0.07 eV per atom and volumes by 1% on average. Its competing phases and elements may have used any of our builds. Put on one zero, their energies agreed within 0.13 meV per atom in nine of ten, but about one magnetic run in fifty ended in another state."}, "notes": ["The hull is built from a list of measured and predicted phases of these elements, in the same method. Most of those were relaxed by a learned potential and then loosely by DFT, which in a few left the potential's cell as it was.", "In our tests the cohesive energies of 22 transition metals missed by 0.4 eV per atom on average, and a compound carries its elements' errors in proportion.", "The formation energy is relative to fcc Sr (ferromagnetic in r²SCAN, unlike the real metal; the moments lower that metal by about 8 meV per Sr atom), ω-Zr (lower in r²SCAN than its usual form) and F₂ molecules.", "The gap of a halide in r²SCAN is typically 25 to 35% too narrow, by our tests."], "structure": {"cell": {"a": 8.864}, "sites": [["Sr", "4a", 0, 0, 0], ["Zr", "4b", 0.5, 0.5, 0.5], ["F", "24e", 0.2726, 0, 0]], "relaxed_in": "r²SCAN", "before_relaxation": {"source": "a calculated one from the Alexandria database", "space_group": "C2/m", "cell": {"a": 7.797, "b": 6.778, "c": 5.508, "beta": 110.85}, "sites": [["Sr", "2a", 0, 0, 0], ["Zr", "2d", 0, 0.5, 0.5], ["F", "4i", 0.2292, 0, 0.4556], ["F", "8j", 0.0715, 0.2917, 0.7872]]}}, "values": {"formation_energy_eV_per_atom": -4.106, "energy_above_hull_meV_per_atom": 58, "cohesive_energy_eV_per_atom": 5.7, "band_gap_eV": 7.8, "gap_is_direct": true, "least_direct_gap_eV": 7.8, "density_g_per_cm3": 2.79, "volume_Å3_per_atom": 21.76, "magnetic_order": "none", "dimensions_of_bonding": 3, "is_polar": false, "nearest_neighbours_Å": {"Zr–F": 2.02, "Sr–F": 2.42}, "neighbours": {"Sr": "6 F at 2.42 Å [SrF₆ octahedron]", "Zr": "6 F at 2.02 Å [ZrF₆ octahedron]", "F": "1 Zr at 2.02 Å and 1 Sr at 2.42 Å"}, "lowest_mixture_of_other_formulas": [{"formula": "Sr5Zr3F22", "space_group": "P2_12_12", "share_of_atoms": 0.75, "formation_energy_eV_per_atom": -4.192, "structure_is_from": "the Materials Project"}, {"formula": "ZrF4", "space_group": "P2_1/c", "share_of_atoms": 0.25, "formation_energy_eV_per_atom": -4.045, "structure_is_from": "the Materials Project"}], "energy_above_that_mixture_meV_per_atom": 50}, "notes_on_the_results": {"notes": ["DFT reaches this structure both by itself and after a learned potential has taken the relaxation's first steps. No distortion of lower symmetry was looked for, except any that an order of spins or orbitals brings, so the crystal may be unstable against one.", "The crystal's relaxation began in space group C2/m with 8 atoms in the primitive cell, and ended within 0.03 Å of the higher symmetry of space group Fm-3m.", "Through its 6 F, Sr shares corners with 6 Zr. Through its 6 F, Zr shares corners with 6 Sr.", "The crystal lies 58 meV per atom above another structure of this formula, one from the Materials Project in space group Cmme. That structure has a formation energy of −4.164 eV per atom and 13.8 Å³ per atom, and is listed with 16 atoms in its primitive cell. On its own mesh of k-points, that structure's gap is 7.2 eV in r²SCAN.", "The relaxed crystal is itself among the listed phases, one built by analogy.", "No moments survive from a start with parallel spins.", "The band gap is direct, at Γ."]}, "run_times": {"relaxation_and_ground_state": ["The learned potential PET-MAD, first guess at the structure, which DFT may not use (8 atoms): 20 s on 4 vCPUs (AMD EPYC).", "r²SCAN single point, 2 runs (8 atoms, 60 k-points, spin-polarised): 10 s each on 4 vCPUs (Intel Xeon).", "r²SCAN relaxation, 5 runs (8 atoms): from 7 s (48 k-points, 2 steps) to 19 s (45 k-points, 13 steps) on 4 vCPUs (Intel Xeon), summing to 68 s.", "r²SCAN relaxation (8 atoms, 6×6×6 k-mesh, 2 steps): 5 s on 16 vCPUs (Intel Xeon).", "r²SCAN single point with band energies, 2 runs (8 atoms, 60 k-points): 12 s (bands at 44 k-points) and 20 s (bands at 116 k-points) on 4 vCPUs (Intel Xeon).", "Together these used 11 vCPU-minutes."]}}